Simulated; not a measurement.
{"formula": "RbCoIrS3", "space_group": "P2_1/m", "property": "relaxed structure and formation energy", "method": {"name": "r²SCAN", "program": "dft", "known_error": "On compounds other than oxides and halides in our tests, it missed measured formation enthalpies by 0.06 eV per atom and volumes by 1.6% on average. Its competing phases and elements may have used any of our builds. Put on one zero, their energies agreed within 0.13 meV per atom in nine of ten, but about one magnetic run in fifty ended in another state."}, "notes": ["A learned potential took the relaxation's first steps, and DFT finished it. No distortion of lower symmetry was looked for, except any that an order of spins or orbitals brings, so the crystal may be unstable against one.", "The values with spin–orbit coupling rest on a further run, with no atom moved and the spins started along c. All the others leave it out.", "The hull is built from a list of measured and predicted phases of these elements, in the same method. Most of those were relaxed by a learned potential and then loosely by DFT, which in a few left the potential's cell as it was.", "In our tests the cohesive energies of 22 transition metals missed by 0.4 eV per atom on average, and a compound carries its elements' errors in proportion.", "A label such as S1 counts that element's sites, in the structure's order.", "Our list of phases has no other structure of this formula, so none was compared.", "Its gap is called direct or indirect in the zone of the magnetic cell, which is twice as large as the crystal's primitive cell and folds its bands.", "r²SCAN's large moments can open a gap in a chalcogenide or pnictide of Fe, Co or Ni that is really a metal, as FeSe is, though a real gap may also be over twice as wide.", "r²SCAN can choose the wrong magnetic order, or give one to a crystal that really has none."], "caution": "Some of these results are doubtful; see the notes after them.", "values": {"formation_energy_eV_per_atom": -0.733, "energy_above_hull_meV_per_atom": 20, "cohesive_energy_eV_per_atom": 4.31, "band_gap_eV": 0.68, "gap_is_direct": false, "least_direct_gap_eV": 0.7, "density_g_per_cm3": 5.61, "volume_Å3_per_atom": 21.34, "magnetic_order": "antiferromagnetic", "kind_of_order_is_decided_in_this_method": true, "net_moment_μB_per_formula_unit": 0.0, "formation_energy_with_spin_orbit_eV_per_atom": -0.734, "band_gap_with_spin_orbit_eV": 0.67, "dimensions_of_bonding": 3, "is_polar": false, "nearest_neighbours_Å": {"Co–S": 2.23, "Ir–S": 2.37, "Rb–S": 3.29}, "neighbours": {"Rb": "8 S (7 at 3.29 to 3.49 and 1 at 4.01 Å), 2 Rb at 3.66 Å and 3 Co (2 at 3.92 and 1 at 3.94 Å)", "Co": "4 S (1 at 2.23, 2 at 2.29 and 1 at 2.34 Å), 2 Co at 2.58 Å and 2 Ir at 2.94 Å [CoS₄ tetrahedron]", "Ir": "6 S at 2.37 to 2.46 Å and 2 Co at 2.94 Å [IrS₆ octahedron, angles 81 to 100°]", "S1": "1 Co at 2.23 Å, 2 Ir at 2.45 Å and 3 Rb (2 at 3.35 and 1 at 3.49 Å)", "S2": "3 Ir (1 at 2.37 and 2 at 2.39 Å) and 2 Rb at 3.29 Å", "S3": "3 Co (2 at 2.29 and 1 at 2.34 Å), 1 Ir at 2.46 Å and 3 Rb (2 at 3.41 and 1 at 4.01 Å)"}, "shortest_distances_of_other_pairs_Å": {"Ir–Ir": 3.58}, "lowest_mixture_of_other_formulas": [{"formula": "Rb2Co3S4", "space_group": "Ibam", "share_of_atoms": 0.5, "formation_energy_eV_per_atom": -0.843, "structure_is_from": "the Materials Project"}, {"formula": "RbIr4S8", "space_group": "C2/m", "share_of_atoms": 0.361, "formation_energy_eV_per_atom": -0.662, "structure_is_from": "Alexandria"}, {"formula": "RbIrS2", "space_group": "R-3m", "share_of_atoms": 0.111, "formation_energy_eV_per_atom": -0.839, "structure_is_from": "OQMD"}, {"formula": "Ir", "share_of_atoms": 0.028}], "energy_above_that_mixture_meV_per_atom": 20}, "structure": {"cell": {"a": 8.271, "b": 3.659, "c": 9.37, "beta": 115.45}, "sites": [["Rb", "2e", 0.2399, 0.25, 0.2581], ["Co", "2e", 0.0854, 0.25, 0.6017], ["Ir", "2e", 0.6739, 0.25, 0.1537], ["S", "2e", 0.1341, 0.25, 0.8553], ["S", "2e", 0.523, 0.25, 0.8743], ["S", "2e", 0.7761, 0.25, 0.4417]], "relaxed_in": "r²SCAN", "before_relaxation": {"source": "a calculated one from the Alexandria database", "space_group": "P2_1/m", "cell": {"a": 8.342, "b": 3.676, "c": 9.27, "beta": 115.75}, "sites": [["Rb", "2e", 0.2377, 0.25, 0.2583], ["Co", "2e", 0.0852, 0.25, 0.6013], ["Ir", "2e", 0.6825, 0.25, 0.1563], ["S", "2e", 0.1323, 0.25, 0.8549], ["S", "2e", 0.5156, 0.25, 0.8693], ["S", "2e", 0.7946, 0.25, 0.4484]]}}, "notes_on_the_results": {"notes": ["Through its 4 S, Co shares edges with 2 Co and 2 Ir, and corners with 2 Co (Co–S–Co 106°) and 1 Ir. Through its 6 S, Ir shares edges with 2 Co and 4 Ir, and a corner with 1 Co. That count leaves out Rb.", "The formation energy is relative to bcc Rb, ferromagnetic fcc Co (lower in r²SCAN than its usual form), fcc Ir and orthorhombic S₈.", "In its magnetic order, a distortion strains the crystal by up to 0.9% and shifts atoms by up to 0.07 Å, which is averaged out in the structure that is given."]}, "run_times": {"relaxation_and_ground_state": ["The learned potential PET-OMat, first guess at the structure, which DFT may not use (12 atoms): 8 s on 4 vCPUs (AMD EPYC).", "r²SCAN single point, 2 runs (12 atoms): 10 s (140 k-points, light settings) and 13 s (40 k-points, spin-polarised) on 4 vCPUs (Intel Xeon).", "r²SCAN single point, 14 runs (spin-polarised): from 7 s (24 atoms, 72 k-points, light settings) to 33 s (24 atoms, 70 k-points, light settings) on 16 vCPUs, summing to 3.9 min.", "r²SCAN relaxation, 3 runs (spin-polarised): from 17 s (24 atoms, 36 k-points, 7 steps) to 55 s (12 atoms, 168 k-points, 10 steps) on 16 vCPUs, summing to 97 s.", "r²SCAN single point with band energies, 4 runs (24 atoms, spin-polarised): from 18 s (30 k-points, bands at 16 k-points) to 91 s (96 k-points, bands at 52 k-points) on 16 vCPUs, summing to 3.1 min.", "r²SCAN+SOC single point with band energies (24 atoms, 30 k-points, bands at 16 k-points): 68 s on 16 vCPUs (Intel Xeon).", "Together these used 2.6 vCPU-hours."]}}